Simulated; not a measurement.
{"formula": "MoO3", "space_group": "Pm-3m", "property": "relaxed structure and formation energy", "method": {"name": "r²SCAN", "program": "dft", "known_error": "On oxides and halides in our tests, it missed measured formation enthalpies by 0.07 eV per atom and volumes by 1% on average. Its competing phases and elements may have used any of our builds. Put on one zero, their energies agreed within 0.13 meV per atom in nine of ten, but about one magnetic run in fifty ended in another state."}, "notes": ["A learned potential took the relaxation's first steps, and DFT finished it. No distortion of lower symmetry was looked for, except any that an order of spins or orbitals brings, so the crystal may be unstable against one.", "The hull is built from a list of measured and predicted phases of these elements, in the same method. Most of those were relaxed by a learned potential and then loosely by DFT, which in a few left the potential's cell as it was.", "In our tests the cohesive energies of 22 transition metals missed by 0.4 eV per atom on average, and a compound carries its elements' errors in proportion.", "The formation energy is relative to bcc Mo and O₂ molecules."], "caution": "Some of these results are doubtful; see the notes after them.", "structure": {"cell": {"a": 3.79}, "sites": [["Mo", "1a", 0, 0, 0], ["O", "3d", 0.5, 0, 0]], "relaxed_in": "r²SCAN", "before_relaxation": {"source": "a calculated one from the Alexandria database", "space_group": "Pm-3m", "cell": {"a": 3.849}, "sites": [["Mo", "1a", 0, 0, 0], ["O", "3d", 0.5, 0, 0]]}}, "values": {"formation_energy_eV_per_atom": -1.953, "energy_above_hull_meV_per_atom": 116, "cohesive_energy_eV_per_atom": 5.49, "band_gap_eV": 0.19, "gap_is_direct": false, "least_direct_gap_eV": 1.28, "density_g_per_cm3": 4.39, "volume_Å3_per_atom": 13.61, "magnetic_order": "none", "dimensions_of_bonding": 3, "is_polar": false, "nearest_neighbours_Å": {"Mo–O": 1.89}, "neighbours": {"Mo": "6 O at 1.89 Å [MoO₆ octahedron]", "O": "2 Mo at 1.89 Å (180° apart)"}, "shortest_distances_of_other_pairs_Å": {"Mo–Mo": 3.79}, "lowest_mixture_of_other_formulas": [{"formula": "Mo9O26", "space_group": "P2/c", "share_of_atoms": 0.972, "formation_energy_eV_per_atom": -2.093, "structure_is_from": "the Materials Project"}, {"formula": "O2", "space_group": "C2/m", "share_of_atoms": 0.028, "formation_energy_eV_per_atom": -0.028, "structure_is_from": "the Materials Project"}], "energy_above_that_mixture_meV_per_atom": 83}, "measured": ["Measured on MoO3 (orthorhombic layered, Pnma): band gap 3.0 eV.", "Measured on MoO3 (Pnma): band gap 2.9 eV.", "Measured on MoO3 (Pnma): band gap 2.8 eV (powder, diffuse reflectance).", "Measured on MoO3 (rhombic, Pnma): cohesive energy 5.5367 eV per atom (0 K).", "Measured on MoO3 (orthorhombic, Pnma): cohesive energy 2136 kJ/mol (atomization energy at 0 K).", "Measured on MoO3 (Pnma): density 4.7 g/cm³ (given as relative density).", "Measured on MoO3 (Pnma): density 4.7 g/cm³ (298 K).", "Measured on MoO3 (rhombic, Pnma): density 4.7 g/cm³.", "Measured on MoO3 (MoO3 type, Pnma): formation enthalpy -745.6 kJ/mol (298 K).", "Measured on MoO3 (orthorhombic MoO3 type, Pnma): formation enthalpy -180.3 kcal/mol (298 K).", "Measured on MoO3 (orthorhombic, Pnma): formation enthalpy -745 kJ/mol (298 K).", "Measured on MoO3 (orthorhombic alpha-MoO3, Pnma): smallest direct gap 3.2 eV (nanostructure, diffuse reflectance spectroscopy).", "Measured on MoO3 (Pnma): volume 12.69 Å³/atom (diffraction)."], "notes_on_the_results": {"notes": ["With a gap as narrow as this crystal's, r²SCAN can put the wrong valley lowest, as it does in Ge.", "Through its 6 O, Mo shares corners with 6 Mo (Mo–O–Mo 180°).", "The crystal lies 116 meV per atom above another structure of this formula, one from the Materials Project in space group P2_1/c. That structure has a formation energy of −2.069 eV per atom and 13.4 Å³ per atom, and is listed with 32 atoms in its primitive cell. On its own mesh of k-points, that structure's gap is 2.0 eV in r²SCAN.", "Another structure of this formula, a measured one (COD 9014987) in space group Pnma, lies 89 meV per atom below the crystal.", "No moments survive from a start with parallel spins.", "The band gap is indirect, from R to Γ. The least direct gap lies at Γ.", "In r²SCAN, a gap as narrow as this crystal's is often half the real one, or less."]}, "run_times": {"relaxation_and_ground_state": ["The learned potential PET-MAD, first guess at the structure, which DFT may not use (4 atoms): 13 s on 4 vCPUs (AMD EPYC).", "r²SCAN single point, 5 runs (4 atoms): from 4 s (686 k-points) to 6 s (256 k-points, spin-polarised, light settings) on 4 vCPUs (AMD EPYC), summing to 25 s.", "r²SCAN relaxation (4 atoms, 500 k-points, 4 steps): 6 s on 4 vCPUs (AMD EPYC).", "r²SCAN single point with band energies, 2 runs (4 atoms, 500 k-points): 3 s (bands at 4 k-points) and 4 s (bands at 85 k-points) on 4 vCPUs (AMD EPYC).", "Together these used 3.4 vCPU-minutes."]}}